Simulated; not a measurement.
{"formula": "Ti2PtCu3", "space_group": "Fddd", "property": "Bader charges", "method": {"name": "r²SCAN, with Bader's analysis of the density", "program": "our DFT code", "known_error": "In our tests on over 100 crystals, our DFT code's and VASP's mean charges of an element differed by 0.01 e in the median, and by about 0.3 e at most, in perchlorates, where our DFT code's match a calculation with all the electrons."}, "notes": ["Sites are numbered by element in the order of the structure's list, and are given only where an element's atoms differ by 0.05 e or more.", "A Bader charge is not an oxidation state: in a salt it's usually smaller, and in an alloy it also counts how the atoms share the space.", "Our own script averages the atoms' charges, and gives any maximum of the density on a bond between two like atoms of a non-metal or metalloid to those atoms.", "Electrons between the atoms, as in an electride, count as an atom's unless the density has a maximum there.", "The values leave out spin–orbit coupling."], "values": {"mean_charges_e": {"Ti": 1.4, "Pt": -1.7, "Cu": -0.37}, "charges_of_unlike_sites_e": {"Cu1": -0.33, "Cu2": -0.39}, "mean_basin_volumes_Å3": {"Ti": 9.9, "Pt": 21.8, "Cu": 13.6}}, "structure": {"origin_choice": 2, "cell": {"a": 5.565, "b": 7.287, "c": 16.271}, "sites": [["Ti", "16g", 0.125, 0.125, 0.3011], ["Pt", "8a", 0.125, 0.125, 0.125], ["Cu", "8b", 0.125, 0.125, 0.625], ["Cu", "16g", 0.125, 0.125, 0.4651]], "relaxed_in": "r²SCAN", "starting_structure": "a calculated one from the Alexandria database"}, "ground_state": {"method": "r²SCAN", "program": "our DFT code", "energy_above_hull_meV_per_atom": 69, "magnetic_order": "none"}, "run_times": {"this_property": ["Our DFT code, r²SCAN single point with Bader charges (12 atoms, 504 k-points): 63 s on 4 vCPUs (AMD EPYC)."]}}